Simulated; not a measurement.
{"property": "core-level binding energies and their shifts (XPS)", "surface": "bare GaAs(110)", "species": "GaMe3 (trimethylgallium), after a reaction on the surface. It is split into C2H6Ga (bonded to the surface's As) and CH3 (bonded to the surface's Ga). Within the adsorbate 1 Ga–C bond opened.", "structure_from": "r²SCAN+rVV10 in our DFT code relaxed it, after a search with a learned potential. That search was for the whole adsorbate and met this product on the way, so other products may lie lower, and the barrier to it wasn't calculated. In that functional it lies at -1.41 eV from the clean slab and the free adsorbate.", "series": ["Core levels of the products of the adsorption of the compounds MMe3 on bare GaAs(110), changing the central atom M", "Core levels of the products of the adsorption of GaMe3 on the bare (110) faces of zinc-blende semiconductors, changing the compound"], "slab": "The slab was cut from the bulk crystal, with 5 atomic layers and a bare, relaxed back. The lowest 2 are held. Here its cell has 31 Ga, 30 As, 3 C and 9 H in all, on 1.35 nm², which makes 0.74 of the added species per nm².", "definition": "A binding energy is the energy that takes one electron out of that atom's core shell, with the other electrons relaxed and the nuclei held, as in the main line of an X-ray photoelectron spectrum (XPS). It counts from the clean face's vacuum level, with the substrate's own lines held where they are on the clean face, as spectra are aligned in practice. A measured spectrum counts from the sample's Fermi level, and so lies several eV lower, so it's the distances between the lines here, the substrate's included, that compare with one. A shift is this line less the other, so that a positive one is a higher binding energy. Its initial-state part is the change in the depth of the shell's Kohn–Sham level without a hole, and its final-state part is the rest, which is negative where the hole is better screened. Satellites, multiplets and vibrations are left out.", "method": "Plane-wave PAW DFT in VASP 6.6.1, in r²SCAN, HSE06 and PBEsol, all on that one structure, with a cutoff of 450 eV, real-space projectors, Gaussian smearing of 0.05 eV, a shifted 2×2 mesh, and the Coulomb kernel cut off across the vacuum. The PAW files are Ga_d, As_GW, C and H. Each energy is the difference of two self-consistent total energies, with and without the hole (ΔSCF). The hole is spherical and has no spin, and the rest of the core is frozen. The runs have no spin. The electron leaves the slab. Our own classical correction turns the thin slab, with a hole in every cell, into a thick solid with one hole. It treats the hole as a charge in a layered dielectric (after Komsa and Pasquarello, Phys. Rev. Lett. 110, 095505, 2013), whose permittivity is the slab's own answer to a field in r²SCAN. With a hole the bands' fillings are held, with few or no empty bands, so VASP's warnings of too few bands and of their order are expected. The energy is minimised until a step gains under 3 meV, or for at most 16 steps (twice, if those still gain over 30), in PBEsol from the ground state's orbitals, and then in each other functional from the last one's. That aims at the state which grows out of the ground state, though where the hole pulls an empty level down, electrons can drift into it. HSE06 took one point of that mesh, plus r²SCAN's change from there to the whole mesh. Charges are Bader's, from critic2, and count the hole's own. They're only a rough guide to a shift, since a hole makes its atom's basin swell, and the border between two atoms of one element moves easily. So a species' gain of Bader electrons overstates what the hole draws from the slab, most of all where its atom is bonded to the surface. A bond here is a distance within about 0.4 Å of the sum of two covalent radii.", "scale": "The calculation gives only differences, so each functional is made to match one measured line of each element, which no shift depends on: Ga 2p3/2 at 1116.4 eV from the Fermi level in gallium (as given by the X-Ray Data Booklet), with HSE06 made to match r²SCAN on GaMe3 gas instead; C 1s at 290.84 eV in CH4 gas (as given by Wang and Chong, 2025); As 3d5/2 at 41.7 eV from the Fermi level in arsenic (as given by the X-Ray Data Booklet), with HSE06 made to match r²SCAN on AsH3 gas instead. ", "known_errors": "Our lab check was on bare and ended faces of Si, Ge, diamond and SiC, small organic molecules on Si and Ge, and bare III–V faces. r²SCAN missed 31 measured shifts between two lines of one element in one sample by 0.12 eV on average, or 25% of their mean size (HSE06 by 0.12 eV and PBEsol by 0.14 eV), and by 0.6 at most, and had the right sign in 24 of the 25 of 0.2 eV or more. It missed 6 distances between lines of unlike elements by 0.17 eV on average, or 0.06% (HSE06 by 0.16 eV and PBEsol by 0.24 eV), and by 0.3 at most. In a change of those from one species or surface to another it missed by 0.23 eV, or 25% of the changes' mean size. That met our own marks. It had no case like this one, with such a species on this sort of substrate, so these values' errors may be larger. The scale of Ga and As is set in a metallic crystal, and carries over to other materials less well. On such scales r²SCAN's binding energies of gases were off from measurements by -0.1 to +0.1 eV for Sn, -1.2 to -0.3 eV for Ti, -1.1 to -0.3 eV for Cr, +0.3 to +0.4 eV for Fe and +0.2 to +0.9 eV for Co (at most 0.3%), and no other element was tested. A distance between such a line and another element's has that error too, and shifts between like compounds should be surer. On the molecules by which we chose the PAW files, r²SCAN's shifts differed on average from those of all-electron PySCF, whose whole core relaxes, by 0.04 eV for Ga (2%; 4 molecules; 0.29 eV in the final-state part alone), 0.05 eV for C (1%; 10 molecules; 0.03 eV in the final-state part alone) and 0.07 eV for As (3%; 3 molecules; 0.03 eV in the final-state part alone). In tests on a few insulators and semiconductors, a line moved by 0.03 eV on average and 0.16 at most with the holes twice as far apart, at the same coverage (21 holes, in PBEsol); by 0.03 eV on average and 0.10 at most with a thicker slab (9 holes, in PBEsol); by 0.01 eV on average and 0.08 at most with a finer k-mesh (15 holes, in PBEsol); by 0.03 eV on average and 0.13 at most with a cutoff of 600 eV and exact projectors (9 holes, in r²SCAN). Between our thin slabs of one compound, the distance of the substrate's own lines from each other varies by up to about 0.4 eV (0.7 in SrTiO₃). No shift of a surface species from a free molecule was checked against measurements, and such a one also has the error of the face's vacuum level. The lines are for this coverage, and include the field of the species in the other cells. In three PBEsol tests outside metals, a quarter of the coverage moved a line by 0.14 to 0.37 eV, or 14 to 27% of the species' change to the vacuum level. A line also depends on its structure: bonds 0.02 Å shorter moved one molecule's Hf 4f by 0.22 eV.", "substrate": {"about": "Its own lines are of a hole on one atom near the clean slab's middle, which is only 4 Å under its outermost atoms, moved by their initial-state shifts to the mean of that element's atoms there.", "binding_energy_eV": {"Ga 2p3/2": {"r²SCAN": 1121.82, "HSE06": 1121.84, "PBEsol": 1121.66}, "As 3d5/2": {"r²SCAN": 45.7, "HSE06": 45.74, "PBEsol": 45.76}}, "electronic_permittivity_in_the_slab's_middle_in_r²SCAN": 12.2, "change_of_the_vacuum_level_from_the_clean_face's_in_r²SCAN_eV": -0.41}, "lines": [{"line": "Ga 2p3/2", "atom": "Ga1", "which_is": "Ga in C2H6Ga, bonded to 2 C, and to As of the surface", "atoms_like_it_with_itself": 1, "bond_lengths_ang": {"C": [1.95, 1.96], "surface As": [2.43]}, "height_over_the_clean_face's_outermost_heavy_atom_ang": 1.3, "binding_energy_eV": {"r²SCAN": 1122.4, "HSE06": 1122.42, "PBEsol": 1122.18}, "shifts": [{"from": "the substrate's own line", "eV": {"r²SCAN": 0.58, "HSE06": 0.58, "PBEsol": 0.52}, "initial-state_part_in_r²SCAN_eV": -0.09, "final-state_part_in_r²SCAN_eV": 0.67}, {"from": "free GaMe3's Ga bonded to 3 C", "eV": {"r²SCAN": -0.76, "HSE06": -0.74, "PBEsol": -0.89}, "initial-state_part_in_r²SCAN_eV": 1.49, "final-state_part_in_r²SCAN_eV": -2.25}], "in_r²SCAN": {"bader_charge_without_and_with_the_hole_e": [1.09, 1.16], "species'_gain_of_bader_electrons_with_the_hole": 0.56, "correction_for_the_hole's_images_already_included_eV": 2.26}}, {"line": "C 1s", "atom": "C2", "which_is": "C in CH3, bonded to 3 H, and to Ga of the surface", "atoms_like_it_with_itself": 1, "bond_lengths_ang": {"H": [1.09, 1.09, 1.09], "surface Ga": [1.97]}, "height_over_the_clean_face's_outermost_heavy_atom_ang": 1.6, "binding_energy_eV": {"r²SCAN": 288.03, "HSE06": 288.01, "PBEsol": 288.11}, "shifts": [{"from": "free GaMe3's C bonded to 3 H and Ga", "eV": {"r²SCAN": -1.55, "HSE06": -1.58, "PBEsol": -1.57}, "initial-state_part_in_r²SCAN_eV": 0.45, "final-state_part_in_r²SCAN_eV": -2.0}], "in_r²SCAN": {"bader_charge_without_and_with_the_hole_e": [-0.35, -1.21], "species'_gain_of_bader_electrons_with_the_hole": 0.39, "correction_for_the_hole's_images_already_included_eV": 2.36}}, {"line": "C 1s", "atom": "C3", "which_is": "C in C2H6Ga, bonded to 3 H and Ga", "atoms_like_it_with_itself": 2, "bond_lengths_ang": {"H": [1.09, 1.09, 1.1], "Ga": [1.96]}, "height_over_the_clean_face's_outermost_heavy_atom_ang": 1.9, "binding_energy_eV": {"r²SCAN": 288.79, "HSE06": 288.79, "PBEsol": 288.79}, "shifts": [{"from": "free GaMe3's C bonded to 3 H and Ga", "eV": {"r²SCAN": -0.79, "HSE06": -0.8, "PBEsol": -0.88}, "initial-state_part_in_r²SCAN_eV": 1.1, "final-state_part_in_r²SCAN_eV": -1.89}], "in_r²SCAN": {"bader_charge_without_and_with_the_hole_e": [-0.42, -1.24], "species'_gain_of_bader_electrons_with_the_hole": 0.28, "correction_for_the_hole's_images_already_included_eV": 2.44}}, {"line": "Ga 2p3/2", "atom": "Ga4", "which_is": "surface Ga bonded to 3 As, and to C of the species", "atoms_like_it_with_itself": 1, "bond_lengths_ang": {"As": [2.45, 2.48, 2.55], "species C": [1.97]}, "height_over_the_clean_face's_outermost_heavy_atom_ang": -0.1, "binding_energy_eV": {"r²SCAN": 1121.42, "HSE06": 1121.43, "PBEsol": 1121.3}, "shifts": [{"from": "the substrate's own line", "eV": {"r²SCAN": -0.4, "HSE06": -0.41, "PBEsol": -0.36}, "initial-state_part_in_r²SCAN_eV": -0.68, "final-state_part_in_r²SCAN_eV": 0.28}], "in_r²SCAN": {"bader_charge_without_and_with_the_hole_e": [0.89, 0.9], "correction_for_the_hole's_images_already_included_eV": 2.15}}, {"line": "As 3d5/2", "atom": "As5", "which_is": "surface As bonded to 3 Ga, and to Ga of the species", "atoms_like_it_with_itself": 1, "bond_lengths_ang": {"Ga": [2.42, 2.47, 2.55], "species Ga": [2.43]}, "height_over_the_clean_face's_outermost_heavy_atom_ang": -0.2, "binding_energy_eV": {"r²SCAN": 45.87, "HSE06": 45.92, "PBEsol": 45.93}, "shifts": [{"from": "the substrate's own line", "eV": {"r²SCAN": 0.18, "HSE06": 0.19, "PBEsol": 0.17}, "initial-state_part_in_r²SCAN_eV": -0.03, "final-state_part_in_r²SCAN_eV": 0.21}], "in_r²SCAN": {"bader_charge_without_and_with_the_hole_e": [-0.78, -0.8], "correction_for_the_hole's_images_already_included_eV": 2.15}}], "agreement_of_the_functionals": {"shifts_whose_sign_they_agree_on": 6, "shifts_whose_sign_they_disagree_on": 0, "their_mean_span": "0.07 eV, or 10% of the shifts' mean size"}, "clean_face's_top_atoms'_binding_energies_in_r²SCAN_eV": ["As bonded to 3 Ga, 0.0 Å deep: 45.49", "Ga bonded to 3 As, 0.7 Å deep: 1122.11"], "structure": {"about": "In Å, with z along the outward normal. The atoms with lines are numbered, and the rest of the species and the slab's nearest atoms follow.", "cell_ang": [[11.98, 0.0, 0.0], [0.0, 11.295, 0.0], [0.0, 0.0, 22.0]], "atoms": ["Ga1 0.00 0.00 0.00", "C2 2.04 -4.34 0.30", "C3 1.72 0.66 0.65", "Ga4 2.25 -3.31 -1.37", "As5 0.13 -1.90 -1.50", "C -1.72 0.69 0.63", "H -1.60 1.69 1.05", "H -2.08 0.02 1.43", "H -2.50 0.68 -0.13", "H 1.11 -4.92 0.29", "H 2.03 -3.64 1.14", "H 2.88 -5.03 0.42", "H 2.51 0.61 -0.10", "H 1.63 1.68 1.03", "H 2.05 0.02 1.47", "Ga -2.03 -2.92 -1.93", "As 4.10 -1.71 -1.25", "Ga 0.11 -0.49 -3.53", "As 2.10 -4.69 -3.42", "Ga -1.91 2.72 -1.95", "Ga 2.10 2.71 -1.93", "As -3.96 -1.70 -1.25", "As 0.09 3.88 -1.26", "As 4.10 3.90 -1.27", "As -1.91 0.89 -3.52", "As 2.11 0.89 -3.51"]}, "run_times": ["the ground state of a slab in VASP, in PBEsol and then r²SCAN, with its answer to a field (73 atoms): 781 s on 16 vCPUs (AMD EPYC).", "the ground state of a slab in VASP, in PBEsol and then r²SCAN and then HSE06 (73 atoms): 1,779 s on 16 vCPUs (AMD EPYC).", "a core hole of a slab in VASP, in PBEsol and then r²SCAN, 5 runs (73 atoms): 355 to 494 s each on 16 vCPUs (AMD EPYC, Intel Xeon).", "a core hole of a slab in VASP, in PBEsol and then r²SCAN and then HSE06, 5 runs (73 atoms): 704 to 1,127 s each on 16 vCPUs (AMD EPYC)."]}